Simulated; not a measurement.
{"formula": "Ba3P4", "space_group": "Fdd2", "property": "Seebeck coefficient against doping and temperature", "of": {"carriers": "electrons"}, "method": {"name": "Boltzmann equation at a constant relaxation time, on HSE06's bands with spin–orbit coupling, as our own script fitted them to its levels and r²SCAN's", "program": "The DFT code and BoltzTraP2 26.3.1", "known_error": "In our tests on 16 doped crystals with gaps under 1 eV in r²SCAN, it missed 66 measured coefficients by 20 μV/K in the median, and nine in ten by under 70. Our checks add no k-points between the lines that a note describes, so a value can occasionally be off by several times what they show, above all where many bands cross near an edge, as in a supercell."}, "notes": ["Each mass is that of one parabolic band with as many electrons and the same conductivity or Seebeck coefficient. Those are of the electrons alone, and count the undoped crystal's own among them.", "The values without an axis are for grains of all orientations side by side.", "While one sign of carrier conducts, the coefficient depends on how the relaxation time changes with energy, and not on its length. The second set of values has scattering in proportion to the density of states, which in doped crystals missed measurements by more, nearly always falling short, and sometimes had the wrong sign.", "The highest power factor is sought among the dopings of 10¹⁷ to 10²¹ per cm³ that give the coefficient the carriers' own sign, and leave the Fermi level within 0.5 eV of the gap.", "Doping only moves the Fermi level in the static crystal's bands, which is crude at 10²¹ per cm³. Phonon drag and polarons are left out, and whether the crystal can be so doped or so heated isn't calculated."], "caution": "Some of these results are doubtful; see the notes after them.", "values": {"net_doping_per_cm3": [1e+18, 1e+19, 1e+20, 1e+21], "seebeck_coefficient_microvolt_per_K": {"300 K": [-497, -304, -144, -44], "600 K": [-611, -414, -226, -79], "900 K": [-644, -470, -277, -105]}, "seebeck_coefficient_with_scattering_by_density_of_states_microvolt_per_K": {"300 K": [-422, -230, -82, -27], "600 K": [-529, -333, -154, -48], "900 K": [-574, -396, -208, -67]}, "seebeck_coefficient_by_axis_microvolt_per_K": {"a": {"300 K": [-475, -282, -116, -10], "600 K": [-566, -369, -180, -40], "900 K": [-579, -419, -226, -74]}, "b": {"300 K": [-513, -320, -158, -49], "600 K": [-632, -434, -245, -84], "900 K": [-667, -486, -291, -106]}, "c": {"300 K": [-517, -325, -164, -51], "600 K": [-638, -441, -250, -89], "900 K": [-670, -494, -298, -117]}}, "conductivity_over_relaxation_time_1e18_per_ohm_m_s": {"300 K": [0.036, 0.36, 3.7, 32], "600 K": [0.036, 0.36, 3.6, 31], "900 K": [0.035, 0.34, 3.3, 29]}, "conductivity_over_relaxation_time_by_axis_1e18_per_ohm_m_s": {"a": {"300 K": [0.049, 0.48, 4.3, 15], "600 K": [0.037, 0.37, 3.3, 15], "900 K": [0.029, 0.28, 2.5, 14]}, "b": {"300 K": [0.034, 0.34, 3.9, 44], "600 K": [0.039, 0.4, 4.1, 42], "900 K": [0.042, 0.41, 4.1, 39]}, "c": {"300 K": [0.026, 0.26, 3.0, 36], "600 K": [0.031, 0.31, 3.3, 35], "900 K": [0.035, 0.33, 3.4, 34]}}, "undoped_seebeck_coefficient_microvolt_per_K": {"600 K": -287, "900 K": -302}, "undoped_seebeck_coefficient_with_scattering_by_density_of_states_microvolt_per_K": {"600 K": -276, "900 K": -341}, "undoped_seebeck_coefficient_by_axis_microvolt_per_K": {"a": {"600 K": -167, "900 K": -65}, "b": {"600 K": -403, "900 K": -455}, "c": {"600 K": -300, "900 K": -376}}, "undoped_conductivity_over_relaxation_time_1e18_per_ohm_m_s": {"600 K": 0.00012, "900 K": 0.0088}, "undoped_conductivity_over_relaxation_time_by_axis_1e18_per_ohm_m_s": {"a": {"600 K": 0.00013, "900 K": 0.0087}, "b": {"600 K": 0.00012, "900 K": 0.0094}, "c": {"600 K": 0.0001, "900 K": 0.0082}}, "undoped_carriers_of_each_sign_per_cm3": {"600 K": 2100000000000000.0, "900 K": 1.8e+17}, "fermi_level_above_the_conduction_band_bottom_eV": {"300 K": [-0.08, -0.01, 0.07, 0.27], "600 K": [-0.22, -0.1, 0.04, 0.26], "900 K": [-0.39, -0.21, -0.02, 0.25]}, "conductivity_mass_in_electron_masses": {"300 K": [0.78, 0.78, 0.76, 0.89], "600 K": [0.79, 0.79, 0.79, 0.92], "900 K": [0.83, 0.84, 0.85, 0.97]}, "seebeck_mass_in_electron_masses": {"300 K": [1.0, 1.1, 1.2, 1.5], "600 K": [1.2, 1.3, 1.3, 1.4], "900 K": [1.3, 1.3, 1.3, 1.3]}, "highest_power_factor_over_relaxation_time_1e10_W_per_m_K2_s": {"300 K": 8.2, "600 K": 23, "900 K": 37}, "doping_at_that_power_factor_per_cm3": {"300 K": 2e+20, "600 K": 4e+20, "900 K": 5e+20}, "seebeck_coefficient_at_that_power_factor_microvolt_per_K": {"300 K": -111, "600 K": -135, "900 K": -156}, "gap_of_these_bands_eV": 1.09}, "structure": {"cell": {"a": 14.838, "b": 18.179, "c": 6.19}, "sites": [["Ba", "8a", 0, 0, 0], ["Ba", "16b", 0.0055, 0.1692, 0.4922], ["P", "16b", 0.0778, 0.4968, 0.0068], ["P", "16b", 0.097, 0.1729, 0.98]], "relaxed_in": "r²SCAN+rVV10", "starting_structure": "a measured one from the Crystallography Open Database"}, "ground_state": {"method": "r²SCAN+rVV10", "program": "dft", "energy_above_hull_meV_per_atom": 0, "magnetic_order": "none"}, "notes_on_the_results": {"notes": ["The bands are r²SCAN's, corrected by a fit to HSE06's own levels at 37 k-points. Near the edges the fit misses a point that is left out of it by about 6 meV, on average.", "The bands have a gap of 1.09 eV, against a gap of 0.67 eV in r²SCAN with spin–orbit coupling.", "Within 0.3 eV of their bottom, the conduction bands have minima at Γ (one valley) and at the zone-boundary point k = (1, 0, 0) (one valley, shared by 2 bands, 0.07 eV higher). Here k is in the reciprocal axes of the conventional cell. Valleys with a barrier of under 15 meV between them count as one. Where two bands cross, the interpolation can make the crossing look like a valley.", "The sums count the calculated bands' states within 1.2 eV of the band edges, with BoltzTraP2's limit on the Fermi function's argument (fd._FD_XMAX) set to 60. For the second set, our script finds the mean squared velocity at each energy in bins of 0.005 meV, on up to eight randomly shifted k-meshes.", "BoltzTraP2 interpolated the bands from 797 k-points that symmetry leaves distinct, and misses further points near the edges by about 1 meV. The crystal's lattice planes lie up to 9.1 Å apart, so each k-point near a band edge was put on a line of 16 across the zone, at right angles to those planes. As a check, the sums were repeated with lines of half as many, and with a Fourier series that is smoother from one line to the next, each time with other random shifts. That changes the given tables of Seebeck coefficients and conductivities by 1% or less, with a coefficient's size taken as at least 86 μV/K and at most 500.", "The undoped crystal's own electrons and holes change the coefficient by 10 μV/K or more up to 10¹⁸ per cm³ at 900 K, and the second set's often at heavier doping and lower temperature too. Those values hang on the gap, and on giving electrons and holes the same relaxation time.", "The undoped values hang on the gap, and the coefficient above all on the assumption that electrons and holes have the same relaxation time. At 600 K they hold only for a perfect crystal, since a real one's defects can outnumber so few carriers. At 300 K so few carriers cross the gap that they aren't given.", "The remaining notes are on the crystal's structure and ground state.", "At its size, the gap in r²SCAN+rVV10 is typically 20 to 40% too narrow, by our tests, and can be under half the real one."]}, "run_times": {"this_property": ["r²SCAN single point, 2 runs (14 atoms): 12 s (24 k-points) and 24 s (96 k-points) on 4 vCPUs (AMD EPYC).", "r²SCAN single point with band energies (14 atoms, 75 k-points, bands at 88 k-points): 23 s on 16 vCPUs (AMD EPYC).", "r²SCAN single point with band energies (14 atoms, 75 k-points, bands at 4 k-points): 16 s on 4 vCPUs (AMD EPYC).", "r²SCAN+SOC single point with band energies, 11 runs (14 atoms, 48 k-points): from 23 s (bands at 6 k-points) to 4.6 min (bands at 124 k-points) on 16 vCPUs, summing to 22 min.", "Gaussian-process model of a hybrid's correction to the bands, 3 runs: 1 to 3 s each on 4 vCPUs (AMD EPYC), summing to 7 s.", "HSE06+SOC single point with band energies, 2 runs (14 atoms, 12 k-points, light settings): 7.5 min (bands at 13 k-points) and 8.3 min (bands at 18 k-points) on 16 vCPUs (AMD EPYC).", "BoltzTraP2, band interpolation and Boltzmann transport, 3 runs (14 atoms, 20 bands): from 23 s (421 irreducible k-points) to 25 s (797 irreducible k-points) on 4 vCPUs (AMD EPYC), summing to 72 s.", "BoltzTraP2, band interpolation and search for valleys (14 atoms, 20 bands, 183 irreducible k-points): 3 s on 4 vCPUs (AMD EPYC).", "Together these used 10 vCPU-hours."]}}